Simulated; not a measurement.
{"formula": "BaSe", "space_group": "Fm-3m", "property": "the elastic constants, and the bulk, shear and Young's moduli", "method": {"name": "small strains, starting from the crystal as relaxed in RPBE", "program": "our DFT code", "run_in": "RPBE", "as_run": ["Our DFT code strained the relaxed crystal, in RPBE."], "in_general": "The cell is strained slightly along each independent direction, its atoms are relaxed, and the elastic constants are read from the stresses, in the ground state's own method and magnetic order. The moduli are Hill's means for a dense polycrystal at 0 K. They say how a perfect crystal gives at first, and nothing of when it yields or breaks. Our DFT code, VASP or ABINIT gives the forces and stresses, and our own scripts fit the constants to them. Outside our DFT code they also relax the atoms, and they correct VASP's stress for its cutoff."}, "notes": ["Our DFT code strained the relaxed crystal, in RPBE."], "values": {"bulk_modulus_in_GPa": 32, "shear_modulus_in_GPa": 20, "Young's_modulus_in_GPa": 49}, "structure": {"cell": {"a": 6.748}, "sites": [["Ba", "4a", 0, 0, 0], ["Se", "4b", 0.5, 0.5, 0.5]], "relaxed_in": "RPBE", "starting_structure": "a measured one from the Crystallography Open Database"}, "notes_on_the_results": {"notes": ["Elastic constants in GPa (atoms relaxed under strains of about 1%): C₁₁ = 67.9, C₁₂ = 13.8, C₄₄ = 15.8.", "A polycrystal, by Hill's mean: bulk modulus 31.8 GPa, shear modulus 19.6 GPa, Young's modulus 48.8 GPa, Poisson's ratio 0.24."]}, "run_times": {"this_calculation": ["Our DFT code, RPBE relaxation in a fixed cell for the elastic constants, 2 runs (2 atoms, 6×6×6 k-mesh, 1 step): 1 to 2 s each on 4 vCPUs (Intel Xeon)."]}}